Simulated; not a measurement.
{"molecule": "Ge(OMe)3", "what": "The cross section and rate for the ionisation of trimethoxogermanium by electrons, with its polarisability, in the gas", "formula": "C3H9GeO3", "ligands": {"OMe": "methoxo"}, "about": "Each species is calculated as one molecule in vacuum, in its lowest form found. Molecules are chosen to fill series, and some have never been made.", "series": ["The ions of M(OMe)3, in the gas", "The ions of Ge(OMe)2X, in the gas", "The ions of GeX3, in the gas", "The ions of GeH₃₋ₙ(OMe)ₙ, in the gas", "The ions of GeMe₃₋ₙ(OMe)ₙ, in the gas", "The ions of GeCl₃₋ₙ(OMe)ₙ, in the gas", "The ions of Ge(OMe)ₙ, in the gas"], "method": {"structure": "The lowest form found of the neutral, a doublet, from starts that the learned potential OrbMol-v2 proposed. It was relaxed in ωB97X-D3(BJ), in PySCF.", "cross_section": "The binary-encounter-Bethe (BEB) model of Kim and Rudd (Phys. Rev. A 50, 3954), a formula with no fitted constant, on the binding and kinetic energies of Hartree–Fock orbitals from PySCF 2.15.1. Those are in def2-TZVP. The level with the largest share (96%) of the orbital that ωB97X-D3(BJ)'s ion lacks is moved to ωB97M-V's vertical ionisation energy, as is any that lies above that, and the others keep Hartree–Fock's energies, which are often too deep. The rates depend strongly on those levels, so they're rougher than the peak. It's the total over all the ions that a collision gives, but leaves out excitation followed by autoionisation. Orbitals of like energies are listed together. Atoms beyond Ne have that basis uncontracted, and SBKJC core potentials, after Huo and Kim (Chem. Phys. Lett. 319, 576). Ionisation from those cores is left out.", "on_G₀W₀'s_levels": "The same sum, on ωB97X-D3(BJ)'s orbitals in that basis, with their binding energies from PySCF's G₀W₀ (density-fitted, by analytic continuation), and with no level moved. Each estimates a band of the photoelectron spectrum, without spin–orbit coupling, though beyond about 20 eV a real band often breaks up into satellites. Levels that DFT puts deeper than 40 eV only keep DFT's energies, and are marked so. A level's make-up is Löwdin's, in the free atoms' orbitals. Each spin has levels of its own, which only roughly stand for the ion's multiplets.", "dipole_and_polarisability": "ωB97M-V without its VV10 term, in PySCF, with all electrons in x2c-TZVPPall and diffuse functions. The polarisability is the electronic part alone, from the dipole in small static fields."}, "checks_against_measurements": ["On 13 measured peak cross sections of main-group molecules (etchants, CO2 and halides of Si, Ga, Ge and Sn), BEB on Hartree–Fock's levels is off by a mean of 1.54 Å² (20.6%), and it misses the limits that were set beforehand (20% in values, 50% in their differences, and 85% of those with the right sign). Its mean signed error is -9.8%, and its largest is 3.71 Å². Its differences between related molecules are 38% off, and 10 of the 11 that are clearly not zero have the right sign. On those 13, BEB on G₀W₀'s levels is off by 22.7%, and misses the limits too. On 7 more (alcohols, oxides of nitrogen and C2H2), which are too few to judge, the two are off by 12.5% and 20.6%, or 16.1% and 19.5% with a rough value for SiMe4.", "The rates, and the cross sections away from the peak, aren't checked.", "On 240 measured photoelectron bands up to 20 eV, of 50 small closed-shell molecules with no metal (matched in order), G₀W₀ is off by a mean of 0.24 eV (1.6%) and at most 1.0 eV, which passes the limit of 3% that was set beforehand. On 58 measured first bands of closed shells, many with heavy atoms, G₀W₀ is off by a mean of 0.15 eV (1.3%) and at most 0.5 eV, which passes the limit of 3% that was set beforehand. Radicals' aren't checked.", "On 16 measured polarisabilities (of hydrides, halides, three metallocenes and OsO4), ωB97M-V is off by a mean of 0.31 Å³ (3.6%), which passes the limit of 6% that was set beforehand, as do its trends. It had no case like this one, so this counts as unchecked."], "vertical_ionisation_energy_eV": {"ωB97M-V": 8.31, "PBE0-D3(BJ)": 8.18, "r²SCAN-D4": 8.03, "B2GP-PLYP-D3(BJ)": 8.13, "CCSD(T)": 8.18}, "Hartree–Fock_orbitals_[binding_eV,kinetic_eV,electrons]": [[9.7, 38.0, 1, "moved to the ionisation energy"], [11.9, 52.8, 2], [12.2, 52.0, 4], [12.6, 45.2, 1], [12.9, 48.6, 2], [13.0, 43.1, 1], [13.5, 46.1, 1], [14.0, 39.9, 1], [16.0, 40.7, 2], [16.0, 45.8, 4], [16.8, 34.8, 5], [17.3, 37.1, 3], [17.7, 40.3, 2], [19.3, 38.6, 1], [20.0, 37.5, 1], [24.8, 41.4, 5], [25.2, 39.0, 1], [35.9, 70.4, 4], [36.6, 66.0, 2], [306.8, 436.1, 6], [559.2, 794.5, 6]], "BEB_cross_section_Å²": {"10 eV": 0.158, "12 eV": 0.347, "15 eV": 1.43, "20 eV": 4.26, "30 eV": 9.28, "50 eV": 13.9, "70 eV": 15.3, "100 eV": 15.3, "200 eV": 12.6, "500 eV": 7.61, "1000 eV": 4.66}, "its_peak": {"eV": 84, "Å²": 15.4}, "BEB_rate_coefficient_for_Maxwellian_electrons_m³_per_s": {"kT = 2 eV": {"value": 2.8e-16, "with_the_methods'_highest_and_lowest_ionisation_energies": [2.8e-16, 3.1e-16]}, "kT = 3 eV": {"value": 2.2e-15, "with_the_methods'_highest_and_lowest_ionisation_energies": [2.2e-15, 2.4e-15]}, "kT = 5 eV": {"value": 1.6e-14, "with_the_methods'_highest_and_lowest_ionisation_energies": [1.6e-14, 1.6e-14]}, "kT = 10 eV": {"value": 9.1e-14, "with_the_methods'_highest_and_lowest_ionisation_energies": [9.1e-14, 9.2e-14]}}, "on_G₀W₀'s_levels": {"G₀W₀_levels_[binding_eV,kinetic_eV,electrons,make-up]": [[8.6, 43.2, 1, "43% O 2p, 23% Ge 4s"], [10.5, 56.9, 2, "76% O 2p"], [10.7, 57.4, 2, "75% O 2p"], [11.2, 52.9, 2, "63% O 2p"], [11.4, 45.8, 1, "56% O 2p"], [11.6, 52.4, 2, "60% O 2p"], [11.7, 45.6, 1, "54% O 2p"], [12.4, 49.4, 1, "50% O 2p"], [12.8, 43.8, 1, "37% O 2p, 20% C 2p"], [14.9, 38.0, 2, "44% C 2p, 26% O 2p"], [14.9, 43.6, 2, "39% C 2p, 38% O 2p"], [14.9, 44.3, 2, "40% O 2p, 38% C 2p"], [15.5, 33.5, 6, "46% C 2p, 26% O 2p"], [16.1, 39.6, 4, "42% O 2p, 34% C 2p"], [17.9, 38.6, 2, "38% O 2p, 20% C 2p"], [22.3, 42.5, 6, "37% C 2s, 30% H 1s"], [30.4, 70.7, 4, "66% O 2s"], [31.1, 65.4, 2, "64% O 2s"], [280.7, 435.6, 6, "99% C 1s", "DFT's"], [522.9, 793.9, 6, "100% O 1s", "DFT's"]], "BEB_cross_section_Å²": {"10 eV": 0.113, "12 eV": 0.61, "15 eV": 2.12, "20 eV": 5.81, "30 eV": 11.4, "50 eV": 16.4, "70 eV": 17.7, "100 eV": 17.5, "200 eV": 14.3, "500 eV": 8.53, "1000 eV": 5.21}, "its_peak": {"eV": 80, "Å²": 17.8}, "BEB_rate_coefficient_for_Maxwellian_electrons_m³_per_s": {"kT = 2 eV": 3.8e-16, "kT = 3 eV": 3.1e-15, "kT = 5 eV": 2.1e-14, "kT = 10 eV": 1.1e-13}, "agreement": "Its first level, at 8.58 eV, is 3% above ωB97M-V's vertical ionisation energy. Its peak is 15% above that on Hartree–Fock's levels, and its rate at kT = 3 eV is 39% above theirs."}, "in_ωB97M-V": {"dipole_moment_D": 0.72, "mean_polarisability_Å³": 12.8}, "atoms_in_ωB97X-D3(BJ)_Å": "Ge 0.000 0.000 0.000; C -0.521 1.998 1.862; O 0.046 1.675 0.599; H 0.053 1.553 2.693; H -0.492 3.093 1.971; H -1.569 1.661 1.936; C -2.169 -1.698 -0.383; O -1.626 -0.619 0.369; H -2.146 -1.491 -1.466; H -3.215 -1.831 -0.069; H -1.628 -2.641 -0.192; C 1.009 1.011 -2.386; O 0.106 0.099 -1.773; H 0.820 0.990 -3.471; H 2.060 0.722 -2.214; H 0.860 2.040 -2.019", "run_times": ["ωB97X-D3(BJ) relaxations of a neutral species, with its vibrations, and its single points in four functionals and with spin–orbit coupling, and its ions at that structure, its Hartree–Fock orbitals and its dipole in small fields, in PySCF (16 atoms): 1,079 s on 8 vCPUs (AMD EPYC).", "ωB97X-D3(BJ) single points of a neutral and its cation, with the neutral's Hartree–Fock orbitals and G0W0 levels, in PySCF (16 atoms): 159 s on 8 vCPUs (Intel Xeon)."]}